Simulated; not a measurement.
{"formula": "Mn2RuSn", "space_group": "I-4m2", "property": "Mössbauer parameters", "of": {"nucleus": "99Ru"}, "method": {"name": "r²SCAN", "program": "dft", "known_error": "In our tests its isomer shifts missed 11 measured ones by 0.06 mm/s on average, of a range of 1.9."}, "notes": ["The parameters are for atoms at rest. Velocities are for the γ ray of 89.4 keV. The coupling is eQVzz, for the excited level's tabulated quadrupole moment Q of +231 mb (Stone, IAEA, INDC(NDS)-0833, 2021).", "The hyperfine field rests on the calculated magnetic order, leaves out its orbital and dipolar parts, which can be as large, and isn't given as a value. In our tests on two oxides, with parallel spins, it was 0.9 and 2.9 times the measured one.", "The isomer shift is against Ru metal, from the density at the nucleus by a straight line that is fitted to the measured shifts of 11 sites. Four of those are complex ions, which we calculated in salts of our own choice. We haven't compared this nucleus's calculated couplings with measured ones.", "Spin–orbit coupling is left out, which can move the gradients at and beside Sn. In our tests it moved some heavy elements' by next to nothing, and Bi's in Bi₂Se₃ by over half.", "The gradients are those of the magnetic state, whose order, uneven filling of the orbitals or slight distortion can give a site a gradient or an asymmetry that the structure's symmetry forbids.", "The remaining notes are on the crystal's structure and ground state.", "r²SCAN can give a metal moments that are too large, or that the real one lacks, and can choose the wrong order.", "r²SCAN's large moments on Mn made several metals' volumes over 5% too large in our tests."], "caution": "Some of these results are doubtful; see the notes after them.", "values": {"sites": {"Ru": {"isomer_shift_mm_per_s": -0.48, "quadrupole_coupling_mm_per_s": -0.02, "contact_hyperfine_field_T": null}}}, "structure": {"cell": {"a": 3.977, "c": 7.804}, "sites": [["Mn", "2a", 0, 0, 0], ["Mn", "2c", 0, 0.5, 0.25], ["Ru", "2b", 0, 0, 0.5], ["Sn", "2d", 0, 0.5, 0.75]], "relaxed_in": "r²SCAN", "starting_structure": "a calculated one from the Materials Project"}, "ground_state": {"method": "r²SCAN", "program": "dft", "energy_above_hull_meV_per_atom": 0, "magnetic_order": "ferrimagnetic"}, "notes_on_the_results": {"notes": ["At Ru, a coarser mesh of k-points changes the quadrupole coupling by 0.01 mm/s.", "So its gradient, in 10²¹ V/m², isn't given as a value: Vzz = −0.199 along c and η = 0.", "At Ru the calculation gives a contact hyperfine field of size 1.0 T.", "By Löwdin's projections, Ru's d orbitals hold 7.67 electrons, and dxy + dx²−y² − (dxz + dyz)/2 − dz² is +0.06, with z along the axis of Vzz. These counts move charge from anions to cations, so they compare only between sites with like neighbours, and to about 0.03 electron. A positive imbalance makes Vzz more positive, but uneven p orbitals, which aren't counted, often outweigh it.", "The remaining notes are on the crystal's structure and ground state.", "The crystal's relaxation began in space group F-43m with 4 atoms in the primitive cell, and didn't keep that symmetry.", "Its opposed Mn moments are equal, as in an antiferromagnet, and it counts as ferrimagnetic only because no symmetry relates their sites.", "Against the structure on which the magnetic orders were first compared, the lowest one's relaxation strains the crystal by up to 21.2%."]}, "run_times": {"this_property": ["r²SCAN single point with electric field gradients, 2 runs (16 atoms, spin-polarised): 96 s (392 k-points) and 1.7 min (768 k-points) on 16 vCPUs.", "r²SCAN single point (16 atoms, 864 k-points, spin-polarised): 2.3 min on 16 vCPUs (AMD EPYC).", "Together these used 90 vCPU-minutes."]}}